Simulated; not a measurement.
{"formula": "Ti3O3N2", "space_group": "Cmcm", "property": "point defect", "of": {"defect": "C on O's site", "site": ["O", "4c", 0, 0.7511, 0.25]}, "method": {"name": "HSE06 supercell at one k-point, with the atoms held where r²SCAN left them after a search in PBEsol, and corrected for its size", "program": "VASP 6.6.1, with our DFT code for the band gap and the permittivities, and pydefect 0.10.1 for the correction", "known_error": "Only two deep acceptors' levels were checked, which were 0.06 and 0.13 eV deeper than measured."}, "notes": ["In such a compound of Ti, HSE06's gap may be too wide as well as too narrow, and the levels' depths err with it.", "The remaining notes are on the crystal's structure and ground state.", "The gap in r²SCAN is typically 20 to 30% too narrow, by our tests."], "caution": "Some of these results are doubtful; see the notes after them.", "structure": {"cell": {"a": 3.814, "b": 9.749, "c": 9.833}, "sites": [["Ti", "4c", 0, 0.1992, 0.25], ["Ti", "8f", 0, 0.1433, 0.5528], ["O", "4c", 0, 0.7511, 0.25], ["O", "8f", 0, 0.0449, 0.118], ["N", "8f", 0, 0.3071, 0.0772]], "relaxed_in": "r²SCAN", "starting_structure": "a calculated one from the Materials Project"}, "values": {"host_band_gap_eV": 2.73, "stable_charges": [4, -2], "further_charges_may_be_stable": true, "transition_levels": [{"charges": "+4/-2", "above_valence_band_eV": 1.87, "below_conduction_band_eV": 0.86}]}, "ground_state": {"method": "r²SCAN", "program": "our DFT code", "energy_above_hull_meV_per_atom": 14, "magnetic_order": "none"}, "notes_on_the_results": {"notes": ["Charges from +4 to −2 were calculated, in a supercell of 80 atoms whose images lie 9.7 Å apart. There, at one mean-value k-point, away from Γ, VASP relaxed 20 defect structures with PBEsol, and then, with r²SCAN, the best at each charge that the defect held. A relaxation stops, often at its first step in the second functional, once it is predicted to gain under 4 meV more in the first or 8 meV in the second, and that gain is counted. One that runs out of steps may have up to 50 meV left. The size correction (after Kumagai and Oba) uses a static permittivity of 22 to 58 by axis. Of two sites it is on the one that is lowest at a charge of −2, by 1.05 eV in PBEsol. Its other charges were started only there, and on another site its levels may differ.", "VASP then ran HSE06 on seven of the defect's structures and on the perfect cell, with the atoms held. Those are the states that were stable in r²SCAN or might become so, and the hybrid hasn't tested any other charge. The valence-band top is the perfect cell's highest level, moved by r²SCAN's step from its k-point to the true top, and the gap of 2.7 eV is HSE06's by our DFT code.", "As the Fermi level rises through the gap, the defect's charge goes from +4 to −2. (+4/−2) lies 1.87 eV above the valence-band top and 0.86 eV below the conduction-band bottom. It takes more than one electron at once (negative U), and there the charge +3 lies 0.74 eV higher, +2 lies 0.11 eV higher, +1 lies 0.32 eV higher, 0 lies 0.64 eV higher and −1 lies 0.94 eV higher.", "Counting from the valence-band top, the study from r²SCAN's energies, in the same gap, has (+4/−2) at 1.69 eV.", "At a charge of −2, it has 4 Ti at 1.94 to 2.06 Å, where O had 4 Ti at 1.97 to 2.20 Å. At a charge of +4, it has 2 N at 1.35 Å and 1 Ti at 2.17 Å, where O had 4 Ti at 1.97 to 2.20 Å (of which 3 Ti are now 2.23 to 3.57 Å away), and lies 1.4 Å off the site, and one N atom has moved 0.7 Å towards the defect's site.", "No charge more positive than +4 was calculated, though it may reach one, so a level may be missing. Only the nearest neighbours are listed, so longer bonds may be left out.", "Another form of this crystal is 4 meV per atom lower, so this one may be unstable to a distortion that this supercell can't hold."]}, "run_times": {"this_property": ["Our DFT code, r²SCAN single point (16 atoms, 48 k-points): 15 s on 4 vCPUs (Intel Xeon).", "Our DFT code, HSE06 single point with band energies (16 atoms, 81 k-points, bands at 3 k-points): 98 s on 16 vCPUs (AMD EPYC).", "Our DFT code, r²SCAN single point with band energies (16 atoms, 108 k-points, bands at 4 k-points): 11 s on 4 vCPUs (AMD EPYC).", "Our DFT code, r²SCAN DFPT Γ-point phonons, permittivity and Born charges with their ground state (16 atoms, 80 k-points, further k-points of its own for the field's response): 36 s on 16 vCPUs (AMD EPYC).", "pydefect, finite-size charge corrections, 29 runs: 2 to 5 s each on 4 vCPUs, summing to 75 s.", "Its runs, timed or not, include those on the perfect crystal, and the semilocal search for the defect's structures."]}}